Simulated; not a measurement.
{"title": "Further dissociation, on bare Co(0001): first SiH₂Cl₂ dissociates at its bond to Cl; and in this step the fragment gives Cl to the face", "sort": "further dissociation", "process": "Steps of this sort occur in chemical vapour and atomic layer deposition. These molecules and this surface are one of many combinations that were calculated for comparison, and need not be a working process.", "equation": "SiH₂Cl* → SiH₂* + Cl*", "notation": "A star marks what is bound to the surface.", "surface": "bare Co(0001), carrying the product of SiH₂Cl₂ → SiH₂Cl* + Cl*. Its Si atom is bonded to three Co of the face's own", "molecules": ["SiH₂Cl₂, dichlorosilane (DCS)"], "series": [{"series": "on several surfaces: first SiH₂Cl₂ dissociates at its bond to Cl; and in this step the fragment gives Cl to the face", "what_changes": "the surface", "here": "bare Co(0001)"}, {"series": "on bare Co(0001): SiH₂Cl₂ loses one Cl after another, the first as it arrives from the gas", "what_changes": "the number of ligands already lost", "here": 1}], "method": {"slab": "The slab was cut from the bulk crystal, with 4 atomic layers. The lowest 2 are held at the bulk's places. The cell has r²SCAN+rVV10's own lattice constants. For this record DFT relaxed all but the 32 held atoms of the slab's 69 (Co₆₄SiH₂Cl₂), in a periodic cell of 9.85 by 9.85 Å at 120° (0.84 nm²) that is 22.5 Å high.", "dft": "Plane-wave PAW DFT in our DFT code, with a cutoff of 510 eV (around which the plane waves fade out), a 3×3 mesh of k-points shifted from Γ by 0.5 and 0.5 of a step, Gaussian smearing of 0.2 eV and a dipole correction. Structures were converged on r²SCAN+rVV10's own forces, to 0.03 eV/Å unless a doubt says otherwise, by our optimiser, in which a learned potential only chooses the next point. Each energy is then a single point with a search for lower electronic states, magnetic ones included. That search keeps the metal's magnetic order.", "search": "Paths were searched with the potential PET-OMat (PET-OMat-S 1.0, learned from PBE with spin), with D3(BJ) added. From 3 choices of reacting atoms it relaxed 308 poses with the bonds half made, tried to climb from 38 of them to saddles, and drove the bonds from 52 other starts, and found 7 paths, repeats included. The choices were of these sorts: towards a Co atom bonded to nine Co and one Si; towards a CoH bonded to nine Co and one Si. A second learned potential made 163 further searches for saddles. The path that is given began as the second potential's proposal. 9 of the lowest paths were then tried in DFT. The record gives one that runs downhill from the gas if there is one, and otherwise the lowest, preferring those without side reactions. Each saddle has a negative curvature in DFT, and was followed down on both sides. A lower path, or another reaction altogether, may exist.", "zero_point_terms": "They are harmonic, from the vibrations of 7 atoms at and around the reacting bonds, with all the others held. Each is for r²SCAN+rVV10's own states, and needn't suit a method whose value is between others.", "warnings": "The optimiser's points go through the program's interface for dynamics, which can warn of a trajectory's energy whenever the search jumps to an unrelated structure. A real change of electronic state at a given structure shows against its single point, and is then listed as a doubt."}, "known_errors": ["This sort of step hasn't been checked against measurements. Where 17 of our saddles' energies from the gas were set against experiments, mostly for small molecules on silicon and metals, r²SCAN+rVV10 was off by 0.38 eV on average (70% of their mean size), and too low in 16. On the same structures the error was 0.30 eV (55%) in rev-vdW-DF2, 0.28 eV (51%) in RPBE.", "In 97 random steps of this kind, searched with one potential, a second search with twice the tries found a path more than 0.1 eV lower, or one with no barrier, in 16, where barriers averaged 0.9 eV. Three slower ones hadn't ended, and neither search can find a mechanism that wasn't among its routes.", "On our structures, mostly of non-metals, VASP's single points repeated 133 of r²SCAN+rVV10's barriers to 0.008 eV on average (1% of their mean size), and 159 reaction energies to 0.012 eV (1%). A finer k-mesh moved such values by under 0.01 eV on average (under 1%), and by 0.17 eV at most.", "Energies are electronic ones, extrapolated to no smearing, with no zero-point, thermal or entropy terms and no spin–orbit coupling. They hold for this slab and coverage, and the slab's size wasn't varied for this case."], "reacting_bonds": {"site_and_mechanism": "towards a Co atom bonded to nine Co and one Si", "bonds_to_break": ["Si65–Cl68"], "pairs_that_the_search_drew_together": ["Cl68–Co63"]}, "outcome": "One saddle was found on the path.", "values": [{"quantity": "barrier", "definition": "The energy of the saddle less that of the surface before the step. The path itself starts 0.07 eV above the latter, and no barrier between those two was calculated.", "eV": {"r²SCAN+rVV10": 0.15, "rev-vdW-DF2": 0.19, "RPBE": 0.35}, "agreement": "The slab's 2 methods with dispersion span 0.04 eV, or 27% of r²SCAN+rVV10's value.", "zero_point_term_to_add_eV": {"r²SCAN+rVV10": 0.0}}, {"quantity": "reverse barrier", "definition": "The energy of the saddle less that of the path's end.", "eV": {"r²SCAN+rVV10": 0.46, "rev-vdW-DF2": 0.36, "RPBE": 0.27}, "agreement": "The slab's 2 methods with dispersion span 0.10 eV, or 22% of r²SCAN+rVV10's value.", "zero_point_term_to_add_eV": {"r²SCAN+rVV10": 0.0}}, {"quantity": "reaction energy", "definition": "The energy of the path's end less that of the surface before the step. It's negative where the step releases energy. The product is the minimum in which this path ends, and may not be the lowest.", "eV": {"r²SCAN+rVV10": -0.31, "rev-vdW-DF2": -0.16, "RPBE": 0.09}, "zero_point_term_to_add_eV": {"r²SCAN+rVV10": 0.0}}], "rate_constants": {"about": "log₁₀ of rates in s⁻¹ over one saddle at one site, by harmonic transition-state theory. Each takes its method's energies, and r²SCAN+rVV10's quantum vibrations of the atoms that the zero-point terms cover, with those under 50 cm⁻¹ raised to that. The spread is that of the methods with dispersion. It isn't the whole error, since tunnelling, other paths, anharmonic motion and the other atoms' entropy are left out. None is given where a barrier is too low for the theory, or from a molecule that the method binds by under 3kT. They haven't been checked against measurements, and aren't rates of growth or etching.", "tables": [{"of": "From the surface before the step over the saddle.", "rates": [{"celsius": 100, "log10_per_second": {"r²SCAN+rVV10": 10.3, "rev-vdW-DF2": 9.8, "RPBE": 7.6}, "spread_in_decades": 0.5}, {"celsius": 200, "log10_per_second": {"r²SCAN+rVV10": 10.8, "rev-vdW-DF2": 10.4, "RPBE": 8.7}, "spread_in_decades": 0.4}, {"celsius": 300, "log10_per_second": {"r²SCAN+rVV10": 11.1, "rev-vdW-DF2": 10.8, "RPBE": 9.4}, "spread_in_decades": 0.3}, {"celsius": 400, "log10_per_second": {"r²SCAN+rVV10": 11.4, "rev-vdW-DF2": 11.1, "RPBE": 9.9}, "spread_in_decades": 0.3}]}, {"of": "Backwards from the path's end over the saddle.", "rates": [{"celsius": 100, "log10_per_second": {"r²SCAN+rVV10": 6.5, "rev-vdW-DF2": 7.8, "RPBE": 9.1}, "spread_in_decades": 1.3}, {"celsius": 200, "log10_per_second": {"r²SCAN+rVV10": 7.8, "rev-vdW-DF2": 8.9, "RPBE": 9.9}, "spread_in_decades": 1.1}, {"celsius": 300, "log10_per_second": {"r²SCAN+rVV10": 8.7, "rev-vdW-DF2": 9.6, "RPBE": 10.4}, "spread_in_decades": 0.9}, {"celsius": 400, "log10_per_second": {"r²SCAN+rVV10": 9.3, "rev-vdW-DF2": 10.0, "RPBE": 10.7}, "spread_in_decades": 0.7}]}]}, "notes": ["A separate search over sites and conformers found no product of this equation alone that lies more than 0.05 eV below this path's."], "states": {"about": "All of these are r²SCAN+rVV10's, unless a key names another method. An atom's number is its place in the cell, and a bonded neighbour is any atom within about 1.3 times the sum of the covalent radii, which at a saddle can be a mere contact. Energies count from the surface before the step, with any arriving gas far away. An imaginary wavenumber is from DFT's curvature along a direction that the optimiser's model gave, so its size is a lower limit. Stiff vibrations are the harmonic ones above 1300 cm⁻¹, of the atoms around the reacting bonds alone. Atoms' moments are Hirshfeld's. A d band's centre is taken from 10 eV below the Fermi level to 5 eV above. The dipole is the whole cell's, and is positive where its positive end is on top.", "in_order": [{"state": "the surface before the step", "is": "a minimum", "energy_eV": 0.0, "lengths_Å": {"Si65–Cl68": 2.04, "Cl68–Co63": 3.86}, "stiff_vibrations_per_cm": [1547, 1568], "bonded_neighbours_Å": {"Co63": "Si65 2.22, 9 Co at 2.39 to 2.59", "Si65": "H66 1.68, H67 1.69, Cl68 2.04, Co63 2.22, Co52 2.25, Co51 2.26", "Cl68": "Si65 2.04"}, "bader_charges_e": {"Co63": -0.2, "Si65": 1.77, "Cl68": -0.76}, "moments_muB": {"cell": 114.33, "Co63": 1.49, "Si65": -0.07, "Cl68": 0.0}, "work_function_eV": 5.03, "d_band_centres_from_the_fermi_level_eV": {"Co63": -1.79}, "cell's_moment_by_method_muB": {"r²SCAN+rVV10": 114.3, "rev-vdW-DF2": 105.0, "RPBE": 106.1}, "dipole_e_Å": 0.06}, {"state": "the path's start", "is": "a minimum", "energy_eV": 0.07, "lengths_Å": {"Si65–Cl68": 2.17, "Cl68–Co63": 2.53}, "other_bonds_since_the_reactants": "Co52–H67 parted"}, {"state": "the saddle", "is": "a saddle", "energy_eV": 0.15, "lengths_Å": {"Si65–Cl68": 2.35, "Cl68–Co63": 2.43}, "imaginary_wavenumber_per_cm": 84, "stiff_vibrations_per_cm": [1543, 2215], "bonded_neighbours_Å": {"Co63": "Si65 2.42, 9 Co at 2.42 to 2.58, Cl68 2.43", "Si65": "H67 1.48, H66 1.66, Co51 2.24, Co52 2.25, Co63 2.42, Cl68 2.35", "Cl68": "Si65 2.35, Co63 2.43"}, "bader_charges_e": {"Co63": 0.07, "Si65": 1.62, "Cl68": -0.66}, "moments_muB": {"cell": 114.72, "Co63": 1.68, "Si65": -0.07, "Cl68": 0.03}, "work_function_eV": 4.82, "dipole_e_Å": 0.16, "other_bonds_since_the_reactants": "Co52–H67 parted"}, {"state": "the path's end", "is": "a minimum", "energy_eV": -0.31, "lengths_Å": {"Si65–Cl68": 3.92, "Cl68–Co63": 2.38}, "stiff_vibrations_per_cm": [1548, 2197], "bonded_neighbours_Å": {"Co63": "Cl68 2.38, 9 Co at 2.39 to 2.55", "Si65": "H67 1.49, H66 1.67, Co51 2.24, Co52 2.25, Co56 2.25", "Cl68": "Co58 2.30, Co62 2.37, Co63 2.38"}, "bader_charges_e": {"Co63": 0.18, "Si65": 1.32, "Cl68": -0.57}, "moments_muB": {"cell": 114.74, "Co63": 1.88, "Si65": -0.08, "Cl68": 0.1}, "work_function_eV": 4.83, "dipole_e_Å": 0.15, "other_bonds_since_the_reactants": "Co56–Si65, Co58–Cl68 and Co62–Cl68 formed, and Co52–H67 and Co63–Si65 parted"}]}, "structures": {"about": "Positions in Å of the reacting groups and the atoms that hold them, with the vacuum along +z. The slab is periodic in its plane, so two bonded atoms may be printed a cell apart. The minima and saddles are r²SCAN+rVV10's.", "the path's start": "Co51 -1.18 4.93 12.08; Co52 -2.47 7.15 11.99; Co56 -0.02 7.12 11.97; Co58 -4.94 2.83 11.97; Co62 -2.47 2.84 11.95; Co63 -3.72 4.96 12.07; Si65 -2.07 6.00 13.87; H66 -1.04 4.70 13.68; H67 -1.54 6.54 15.14; Cl68 -3.79 4.89 14.60", "the saddle": "Co51 -1.15 4.93 12.07; Co52 -2.48 7.14 12.01; Co56 -0.03 7.12 11.97; Co58 -4.94 2.85 12.03; Co62 -2.46 2.84 11.97; Co63 -3.73 4.98 12.05; Si65 -2.28 5.79 13.80; H66 -1.01 4.71 13.68; H67 -2.13 6.21 15.21; Cl68 -3.83 4.10 14.31", "the path's end": "Co51 -1.19 4.93 12.07; Co52 -2.48 7.13 11.99; Co56 0.02 7.14 11.99; Co58 -4.98 2.82 12.03; Co62 -2.45 2.82 12.04; Co63 -3.70 5.03 12.10; Si65 -1.23 6.43 13.73; H66 -1.09 4.76 13.69; H67 -1.22 6.59 15.21; Cl68 -3.79 3.46 13.89"}, "run_times": ["search for the lowest product with the learned potential PET-OMat and D3(BJ), 3 runs (69 atoms): 104 to 220 s each on 16 vCPUs (AMD EPYC, Intel Xeon).", "first guesses at the step's saddles with the learned potential PET-OMat and D3(BJ), 2 runs (69 atoms): 127 to 177 s each on 16 vCPUs (AMD EPYC, Intel Xeon).", "relaxations with a learned potential, and not DFT, 2 runs (69 atoms): 25 to 39 s each on one shared H100.", "checks of the proposed structures with the learned potential PET-OMat and D3(BJ), 3 runs (69 atoms): 15 to 67 s each on 8 vCPUs (AMD EPYC).", "r²SCAN+rVV10 relaxation in our DFT code, with the learned potential PET-OMat choosing the steps, 13 runs (64 to 69 atoms): 331 to 858 s each on 16 vCPUs (AMD EPYC, Intel Xeon).", "r²SCAN+rVV10 single point in our DFT code, with a search for lower electronic states, 16 runs (64 to 69 atoms): 250 to 1,349 s each on 16 vCPUs (AMD EPYC, AMD EPYC 9755, Intel Xeon, Intel Xeon 6975P-C).", "r²SCAN+rVV10 relaxation of a molecule in our DFT code, with the learned potential PET-MAD choosing the steps (5 atoms): 16 s on 8 vCPUs (AMD EPYC).", "r²SCAN+rVV10 single point of a molecule in our DFT code, with a search for lower electronic states (5 atoms): 19 s on 8 vCPUs (AMD EPYC).", "search for the step's paths with the learned potential PET-OMat and D3(BJ) (69 atoms): 2,319 s on 16 vCPUs (Intel Xeon).", "searches for saddles and their ends with a learned potential, and not DFT, 3 runs (69 atoms): 18 to 152 s each on one shared H100.", "turning groups about their bonds, with no energies: 2 s on 4 vCPUs (AMD EPYC).", "r²SCAN+rVV10 search for saddles and their ends in our DFT code, with the learned potential PET-OMat choosing the steps (69 atoms): 14,763 s on 16 vCPUs (Intel Xeon).", "rev-vdW-DF2 single point in our DFT code, with a search for lower electronic states (69 atoms): 162 s on 16 vCPUs (AMD EPYC).", "RPBE single point in our DFT code, with a search for lower electronic states (69 atoms): 127 s on 16 vCPUs (AMD EPYC).", "rev-vdW-DF2 single points on 2 structures in our DFT code, with a search for lower electronic states (69 atoms): 451 s on 16 vCPUs (Intel Xeon).", "RPBE single points on 2 structures in our DFT code, with a search for lower electronic states (69 atoms): 593 s on 16 vCPUs (Intel Xeon).", "r²SCAN+rVV10 force constants by finite differences in our DFT code, 3 runs (69 atoms): 1,613 to 4,138 s each on 16 vCPUs (AMD EPYC, Intel Xeon)."]}